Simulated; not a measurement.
{"formula": "La2BiO5", "space_group": "C2", "property": "infrared spectrum", "method": {"name": "r²SCAN, from the harmonic vibrations at Γ and the Born charges", "program": "dft", "known_error": "In our tests of r²SCAN on 200 measured infrared and Raman lines of 41 crystals, half of the frequencies were within 1.6% and nine in ten within 7%, soft ones worst, but no intensity was compared with a measurement."}, "notes": ["By symmetry, the optical modes are 20A + 25B, seen in both Raman and infrared spectra.", "Only a few kinds of bond are examined in naming a mode's motion, so it may also stretch others.", "The lines are at their harmonic, transverse frequencies. Stability away from Γ wasn't calculated. Intensities are areas, averaged over directions and for a mole of the formula as it's written. A relative one has the largest as 100. Brackets give the direction of the field that is absorbed. Only the main shares of the kinetic energy are given.", "r²SCAN can greatly overstate the polar distortion of a salt of Pb or Bi, and the frequencies and the static permittivity may then be well off.", "The values leave out spin–orbit coupling.", "The remaining notes are on the crystal's structure and ground state.", "The gap in r²SCAN is typically 20 to 30% too narrow, by our tests."], "values": {"infrared_active_lines": 45, "strongest_line_cm-1": 344, "its_intensity_km_per_mol": 1150, "total_intensity_km_per_mol": 7224, "highest_polar_longitudinal_frequency_cm-1": 591, "lines": [{"frequency_cm-1": 56, "symmetry": "B (⊥ b)", "relative_intensity": 0, "raman_active": true, "kinetic_energy": "Bi 52%, La 35%"}, {"frequency_cm-1": 75, "symmetry": "B (⊥ b)", "relative_intensity": 1, "raman_active": true, "kinetic_energy": "Bi 62%, La 28%"}, {"frequency_cm-1": 94, "symmetry": "B (⊥ b)", "relative_intensity": 14, "raman_active": true, "kinetic_energy": "La 62%, O 23%"}, {"frequency_cm-1": 100, "symmetry": "B (⊥ b)", "relative_intensity": 0, "raman_active": true, "kinetic_energy": "La 69%, O 20%"}, {"frequency_cm-1": 102, "symmetry": "A (∥ b)", "relative_intensity": 0, "raman_active": true, "kinetic_energy": "La 69%, Bi 17%"}, {"frequency_cm-1": 105, "symmetry": "B (⊥ b)", "relative_intensity": 2, "raman_active": true, "kinetic_energy": "La 59%, Bi 29%"}, {"frequency_cm-1": 109, "symmetry": "A (∥ b)", "relative_intensity": 0, "raman_active": true, "kinetic_energy": "Bi 73%, La 18%"}, {"frequency_cm-1": 117, "symmetry": "A (∥ b)", "relative_intensity": 0, "raman_active": true, "kinetic_energy": "La 91%"}, {"frequency_cm-1": 121, "symmetry": "B (⊥ b)", "relative_intensity": 0, "raman_active": true, "kinetic_energy": "La 74%, Bi 23%"}, {"frequency_cm-1": 124, "symmetry": "B (⊥ b)", "relative_intensity": 2, "raman_active": true, "kinetic_energy": "La 62%, O 26%"}, {"frequency_cm-1": 127, "symmetry": "A (∥ b)", "relative_intensity": 5, "raman_active": true, "kinetic_energy": "La 52%, Bi 26%, O 22%"}, {"frequency_cm-1": 137, "symmetry": "B (⊥ b)", "relative_intensity": 15, "raman_active": true, "kinetic_energy": "La 66%, O 31%"}, {"frequency_cm-1": 143, "symmetry": "B (⊥ b)", "relative_intensity": 35, "raman_active": true, "kinetic_energy": "La 48%, O 45%"}, {"frequency_cm-1": 167, "symmetry": "B (⊥ b)", "relative_intensity": 15, "raman_active": true, "kinetic_energy": "La 60%, O 28%"}, {"frequency_cm-1": 180, "symmetry": "B (⊥ b)", "relative_intensity": 1, "raman_active": true, "kinetic_energy": "O 61%, La 34%"}, {"frequency_cm-1": 184, "symmetry": "A (∥ b)", "relative_intensity": 2, "raman_active": true, "kinetic_energy": "La 48%, O 38%"}, {"frequency_cm-1": 189, "symmetry": "A (∥ b)", "relative_intensity": 0, "raman_active": true, "kinetic_energy": "O 79%, La 18%"}, {"frequency_cm-1": 202, "symmetry": "A (∥ b)", "relative_intensity": 2, "raman_active": true, "kinetic_energy": "O 82%, La 17%", "motion": "stretches La–O"}, {"frequency_cm-1": 216, "symmetry": "B (⊥ b)", "relative_intensity": 16, "raman_active": true, "kinetic_energy": "O 48%, Bi 29%, La 23%"}, {"frequency_cm-1": 223, "symmetry": "A (∥ b)", "relative_intensity": 0, "raman_active": true, "kinetic_energy": "O 92%"}, {"frequency_cm-1": 234, "symmetry": "A (∥ b)", "relative_intensity": 0, "raman_active": true, "kinetic_energy": "O 88%", "motion": "stretches La–O"}, {"frequency_cm-1": 234, "symmetry": "B (⊥ b)", "relative_intensity": 7, "raman_active": true, "kinetic_energy": "O 64%, Bi 22%"}, {"frequency_cm-1": 239, "symmetry": "B (⊥ b)", "relative_intensity": 71, "raman_active": true, "kinetic_energy": "O 77%", "motion": "stretches La–O"}, {"frequency_cm-1": 260, "symmetry": "A (∥ b)", "relative_intensity": 34, "raman_active": true, "kinetic_energy": "O 96%"}, {"frequency_cm-1": 265, "symmetry": "B (⊥ b)", "relative_intensity": 12, "raman_active": true, "kinetic_energy": "O 71%, La 24%", "motion": "stretches La–O"}, {"frequency_cm-1": 270, "symmetry": "A (∥ b)", "relative_intensity": 6, "raman_active": true, "kinetic_energy": "O 89%", "motion": "stretches La–O"}, {"frequency_cm-1": 282, "symmetry": "B (⊥ b)", "relative_intensity": 8, "raman_active": true, "kinetic_energy": "O 96%", "motion": "stretches La–O"}, {"frequency_cm-1": 292, "symmetry": "A (∥ b)", "relative_intensity": 46, "raman_active": true, "kinetic_energy": "O 90%", "motion": "stretches La–O"}, {"frequency_cm-1": 305, "symmetry": "B (⊥ b)", "relative_intensity": 2, "raman_active": true, "kinetic_energy": "O 82%", "motion": "stretches La–O"}, {"frequency_cm-1": 326, "symmetry": "B (⊥ b)", "relative_intensity": 30, "raman_active": true, "kinetic_energy": "O 90%"}, {"frequency_cm-1": 344, "symmetry": "B (⊥ b)", "relative_intensity": 100, "raman_active": true, "kinetic_energy": "O 91%", "motion": "stretches La–O"}, {"frequency_cm-1": 353, "symmetry": "B (⊥ b)", "relative_intensity": 64, "raman_active": true, "kinetic_energy": "O 93%", "motion": "stretches La–O"}, {"frequency_cm-1": 360, "symmetry": "A (∥ b)", "relative_intensity": 13, "raman_active": true, "kinetic_energy": "O 97%"}, {"frequency_cm-1": 372, "symmetry": "B (⊥ b)", "relative_intensity": 1, "raman_active": true, "kinetic_energy": "O 95%", "motion": "stretches Bi–O and La–O"}, {"frequency_cm-1": 374, "symmetry": "A (∥ b)", "relative_intensity": 52, "raman_active": true, "kinetic_energy": "O 97%"}, {"frequency_cm-1": 417, "symmetry": "B (⊥ b)", "relative_intensity": 10, "raman_active": true, "kinetic_energy": "O 99%", "motion": "stretches La–O and Bi–O"}, {"frequency_cm-1": 430, "symmetry": "A (∥ b)", "relative_intensity": 0, "raman_active": true, "kinetic_energy": "O 100%", "motion": "stretches La–O"}, {"frequency_cm-1": 457, "symmetry": "B (⊥ b)", "relative_intensity": 14, "raman_active": true, "kinetic_energy": "O 98%", "motion": "stretches Bi–O and La–O"}, {"frequency_cm-1": 482, "symmetry": "B (⊥ b)", "relative_intensity": 15, "raman_active": true, "kinetic_energy": "O 98%", "motion": "stretches La–O"}, {"frequency_cm-1": 505, "symmetry": "A (∥ b)", "relative_intensity": 1, "raman_active": true, "kinetic_energy": "O 97%", "motion": "stretches La–O"}, {"frequency_cm-1": 508, "symmetry": "B (⊥ b)", "relative_intensity": 30, "raman_active": true, "kinetic_energy": "O 98%", "motion": "stretches La–O and Bi–O"}, {"frequency_cm-1": 521, "symmetry": "A (∥ b)", "relative_intensity": 0, "raman_active": true, "kinetic_energy": "O 96%", "motion": "stretches La–O"}, {"frequency_cm-1": 530, "symmetry": "A (∥ b)", "relative_intensity": 0, "raman_active": true, "kinetic_energy": "O 98%", "motion": "stretches La–O"}, {"frequency_cm-1": 573, "symmetry": "A (∥ b)", "relative_intensity": 0, "raman_active": true, "kinetic_energy": "O 99%", "motion": "stretches Bi–O and La–O"}, {"frequency_cm-1": 588, "symmetry": "A (∥ b)", "relative_intensity": 0, "raman_active": true, "kinetic_energy": "O 99%", "motion": "stretches Bi–O and La–O"}]}, "structure": {"cell": {"a": 5.684, "b": 17.007, "c": 5.613, "beta": 93.78}, "sites": [["La", "2a", 0, 0, 0], ["La", "2a", 0, 0.3247, 0], ["La", "2a", 0, 0.6618, 0], ["La", "2b", 0, 0.1633, 0.5], ["Bi", "2b", 0, 0.5115, 0.5], ["Bi", "2b", 0, 0.8074, 0.5], ["O", "4c", 0.1604, 0.4259, 0.7336], ["O", "4c", 0.2351, 0.7451, 0.2615], ["O", "4c", 0.2383, 0.585, 0.7373], ["O", "4c", 0.248, 0.5518, 0.2616], ["O", "4c", 0.2495, 0.2531, 0.2448]], "relaxed_in": "r²SCAN", "starting_structure": "a calculated one from the Materials Project"}, "ground_state": {"method": "r²SCAN", "program": "dft", "energy_above_hull_meV_per_atom": 109, "magnetic_order": "none"}, "notes_on_the_results": {"notes": ["The Born charges, as means over directions and each element's atoms, are 4.24 for La, 4.09 for Bi and −2.51 for O. A line's dipole needn't follow from the mean Born charges, since their principal values run from 2.62 to 5.40 for La, from 2.13 to 5.25 for Bi and from −3.78 to −1.73 for O.", "The remaining notes are on the crystal's structure and ground state.", "The crystal's relaxation began in space group P1 with 16 atoms in the primitive cell, and ended within 0.03 Å of the higher symmetry of space group C2."]}, "run_times": {"this_property": ["r²SCAN DFPT Γ-point phonons, permittivity and Born charges with their ground state (16 atoms, 60 k-points, further k-points of its own for the field's response): 3.0 min on 16 vCPUs (Intel Xeon)."]}}